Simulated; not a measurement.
{"fragment": "Al(CH3)2", "formula": "AlC2H6", "covered_by": "iPr-amd*, 2 in the cell, or 1.2 a nm²", "abbreviations": {"iPr-amd": "N,N'-diisopropylacetamidinate, C8H17N2"}, "face": "NiAl(110)", "about": "Part of a network of reactions for the thermal atomic layer deposition of NiAl on itself. The slab was cut from the crystal at rev-vdW-DF2's lattice (a = 2.881 Å), and is 6.2 Å thick, with its lowest 50% of atoms held and Al and Ni outermost. In rev-vdW-DF2 it had the lowest surface energy of 8 endings of 5 low-index faces that aren't polar, each in its smallest cell, at chemical potentials midway between those of the film's equilibria with its two neighbouring solids. In rev-vdW-DF2's tests of this slab with Cl, CO and an adatom, a finer k-mesh than the energies' moved an energy of adsorption by up to 0.02 eV (1.2%), a wider cell (where the site was the same) by 0.01 eV (1.1%), and more held layers by 0.04 eV (2.9%), where the percentages are of those energies' mean size.", "method": "Plane-wave PAW DFT in our DFT code. rev-vdW-DF2 made the structures and vibrations, from starts that learned potentials proposed, and r²SCAN+rVV10, optB88-vdW and RPBE are single points on those structures. optB88-vdW is close kin to rev-vdW-DF2, so their agreement shows little. RPBE has no dispersion, so it binds large fragments too weakly, to the slab and to each other. A star marks what is adsorbed. Energies are electronic, with no zero-point energy unless they say so. PET-MAD ran with D3 dispersion. The slab is Al56Ni56, with its lowest 56 atoms held, in a cell of 1.64 nm² by 25 Å, with a dipole correction. Its k-mesh is 2×2 shifted for structures and 3×3 for energies, which are extrapolated from a Gaussian smearing of 0.2 eV. Each energy had a search for lower electronic states. rev-vdW-DF2's also tested for a magnet, and the other methods have spin only where it found one. In a bond or a structure the slab's atoms are marked (s) and the layer's (l), and z is from the slab's highest atom under the layer alone. Atoms count as bonded within 1.22 times the sum of their covalent radii plus 0.1 Å, and hollows of different stacking aren't told apart. Wavenumbers are with the slab held still, so by the reduced mass the stretch of a bond to one of its atoms is too low, by up to about half where that atom is much the lighter. The layer is held still too, so the stretch of a heavy atom's bond to one of its light atoms can be several times too low. The layer's copies are spectators, and whatever the equation names is added to them. Every structure has that same count, which stay whole on the slab but are arranged anew, and its energy is taken against the layer alone, as its own search arranged it, which needn't be the lowest way. What is added can squeeze the spectators into the rest of a small cell, which can cost more than on a wide face at this coverage. Only a metal atom that is added, bare or in a complex, may bond to spectators, and not if one of its ligands is their like. Any other bond to one counts as another species, and so as another step. Whether such a layer would form, or last at a process's temperature, isn't tested here.", "the_layer_alone_in_rev-vdW-DF2": {"copies_by_their_bonds": {"N to 1 Al (×2)": 2}}, "known_errors": ["Against 9 binding energies of H, O and small molecules on Ru, Rh and Ir, derived from measurements, the mean absolute error was 0.33 eV (29% of the mean size) in rev-vdW-DF2, 0.49 (43%) in r²SCAN+rVV10, 0.33 (29%) in optB88-vdW and 0.29 (25%) in RPBE. In rev-vdW-DF2, all of them were too strong. RPBE's error is mostly that of NH₃ and two alkanes, which it binds too weakly or not at all. In rev-vdW-DF2, 7 differences between them of over 0.2 eV (0.61 on average) were 25% off, and 100% had the right sign. So rev-vdW-DF2 missed our pass mark (0.2 eV and 25%, with differences under 50% off and 85% right in sign). Trends between faces are barely tested. No measured case had a halogen, a precursor or a large ligand, or was on Mo or a compound.", "In all 26 whole reactions that were checked against tabulated enthalpies (of metal halides, carbonyls and RuO₄), all four methods put the way from the gaseous precursor to the film too far uphill, by a mean 1.6 to 1.9 eV a molecule (47% to 57% of the mean size). Their spread doesn't show this error, and how it's shared among the steps is unknown.", "That check is of clean faces. Among spectators only two values were checked, water's binding among O on Ru and CO's barrier to burning among O on Rh (with 0.44 of a layer, against the measured 0.5), and the mean absolute error was 0.18 eV (20% of the mean size) in rev-vdW-DF2, 0.33 (37%) in r²SCAN+rVV10, 0.18 (21%) in optB88-vdW and 0.27 (30%) in RPBE. These are too few for a pass.", "A lower arrangement may exist. A fragment that is no step's reactant has seldom had such a start.", "Of 161 random states and tops on covered faces, a search twice as long from another seed found one lower by over 0.1 eV for 29 (18%), by 1.12 eV at most, and only a higher one for 25. It found one for 1 of the 2 that had none.", "In 14 random cases with no spin in the narrower cells, VASP's r²SCAN+rVV10 gave the saddles' heights over their two ends within 0.008 eV of this program's on average (1.0% of their mean size), and 0.04 eV at worst."], "search": "The learned potential PET-MAD relaxed 70 starts, and then 32 changes to the lowest. Another learned potential relaxed the lowest again. DFT relaxed 4 of the proposed structures.", "reaction": "Al(solid) + 2 CH4(g) → Al(CH3)2* + H2(g)", "its_energy_eV": {"covered": {"rev-vdW-DF2": 0.26, "r²SCAN+rVV10": 0.27, "optB88-vdW": 0.03, "RPBE": 1.26, "range": "1.23 eV, 270% of their mean size (0.24 eV without RPBE)", "signs": "too near zero to tell"}, "clean": {"rev-vdW-DF2": 0.21, "r²SCAN+rVV10": 0.18, "optB88-vdW": 0.07, "RPBE": 0.82}}, "rise_from_the_clean_face_eV": {"rev-vdW-DF2": 0.05, "r²SCAN+rVV10": 0.09, "optB88-vdW": -0.04, "RPBE": 0.45, "range": "0.49 eV, 311% of their mean size (0.13 eV without RPBE)", "signs": "differ"}, "in_rev-vdW-DF2": {"bonded": "Al to 2 Al and 2 Ni", "bonded_on_the_clean_face": "Al to 2 Al and 2 Ni", "bonds_to_the_slab_Å": {"Al1–Ni(s)": [2.53, 2.54], "Al1–Al(s)": [2.9, 2.94]}, "own_bonds_Å": {"Al1–C2": 2.0, "C2–H3": 1.1, "C2–H4": 1.1, "C2–H5": 1.1, "Al1–C6": 2.0, "C6–H7": 1.1, "C6–H8": 1.1, "C6–H9": 1.1}, "bader_charge_e": 0.42, "bader_charges_e": {"Al1": 1.91, "C2": -0.69, "H3": -0.02, "H4": -0.02, "H5": -0.02, "C6": -0.69, "H7": -0.02, "H8": -0.02, "H9": -0.02}, "work_function_eV": {"the_layer_alone": 3.48, "with_it": 3.6}, "wavenumbers_cm-1": "69 76 89 124 136 143 162 173 228 548 561 571 610 634 725 1148 1157 1381 1386 1392 1403 2899 2900 2969 2971 2990 2991", "to_the_nearest_spectators_Å": ["H3–H(l) 2.29", "H4–H(l) 2.59"], "structure_Å": "Al1 0.00 0.00 1.75; C2 0.74 -1.40 2.97; H3 1.03 -2.36 2.51; H4 -0.01 -1.61 3.75; H5 1.63 -0.99 3.48; C6 -0.75 1.42 2.95; H7 -1.63 1.00 3.48; H8 0.01 1.65 3.71; H9 -1.06 2.37 2.48; Al(s) -1.18 1.69 -0.30; Al(s) 1.23 -1.73 -0.29; Ni(s) 1.16 0.76 -0.38; Ni(s) -1.11 -0.80 -0.38; H(l) 3.04 -2.93 3.45; H(l) -2.49 -2.31 3.54"}, "notes": ["Some of the clean face's values are from a cell of another width."], "run_times": ["a search for a fragment's layers with the learned potential PET-MAD (274 atoms): 4,321 s on 16 vCPUs (AMD EPYC).", "anneals by molecular dynamics, and relaxations with a learned potential, and not DFT (166 atoms): 145 s on one shared H100.", "relaxations with a learned potential, and not DFT, 2 runs (166 to 175 atoms): 2 to 3 s each on one shared H100.", "rev-vdW-DF2 relaxation of a slab in our DFT code, 8 runs (166 to 175 atoms): 204 to 1,444 s each on 16 vCPUs (AMD EPYC, Intel Xeon).", "rev-vdW-DF2 single point on a slab in our DFT code, with a search for lower electronic states, 4 runs (166 to 175 atoms): 44 to 1,494 s each on 16 vCPUs (AMD EPYC, Intel Xeon).", "a search for a fragment's poses with the learned potential PET-MAD (121 atoms): 874 s on 16 vCPUs (Intel Xeon).", "a search for a fragment's poses among spectators with the learned potential PET-MAD (175 atoms): 843 s on 16 vCPUs (AMD EPYC).", "r²SCAN+rVV10 single point on a slab in our DFT code, with a search for lower electronic states, 2 runs (166 to 175 atoms): 281 to 416 s each on 16 vCPUs (AMD EPYC, Intel Xeon).", "optB88-vdW single point on a slab in our DFT code, with a search for lower electronic states, 2 runs (166 to 175 atoms): 57 to 95 s each on 16 vCPUs (AMD EPYC).", "RPBE single point on a slab in our DFT code, with a search for lower electronic states, 2 runs (166 to 175 atoms): 63 to 125 s each on 16 vCPUs (AMD EPYC, Intel Xeon).", "rev-vdW-DF2 force constants of an adsorbate by finite differences in our DFT code, 2 runs (175 atoms): 747 to 769 s each on 16 vCPUs (AMD EPYC)."]}